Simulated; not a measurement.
{"step": "a step that breaks As4–As5, As5–H108, As7–H243, O198–Al224 and Al211–H244 and forms As4–H243, As5–H244 and As6–H108, which the search gave in place of As–As + H₂ → As–H + H–As", "site": "one of the stack's own As–As bonds", "place": "1.5 Å into the GaAs from interface 2, the lower As-terminated (001) face of GaAs under Al₂O₃", "stack": "Al₂O₃ on As-terminated GaAs(001)", "model": "The clean cell has 242 atoms and is 11.3 × 11.3 Å in the plane. It repeats 19 Å of GaAs and 12 Å of amorphous Al₂O₃, with no vacuum. The cell is a periodic stack of 19 Å of GaAs(001), at its own r²SCAN lattice in the plane, and 12 Å of amorphous Al₂O₃, of about 3.1 g/cm³. The channel's two faces have 12 As–Al and 4 As–H bonds, and 4 As–As between their own atoms. The film has just enough oxygen to close every shell. The learned potentials NEP89 and PET-MAD melted the film and cooled it over about 110 ps, with restraints that kept the faces' chosen bonds, the layers and a small dipole, and kept it from crystallising. It was chosen from several such quenches for a clean gap and a weak field in the channel, in r²SCAN. r²SCAN made and undid 24 defects in it, to let it settle, and relaxed its atoms and its period. A real interface has many local structures, and this is only one model. Its faces' As was allowed to bond to the film's metal but not to O, which sets a large dipole. Eight As atoms there are threefold. In HSE06 the film's bands, and probably its defects' levels with them, lie 1.0 eV lower against the channel than on a cation-terminated (001) face, and the barrier for electrons is 0.4 eV in place of 1.4. Measured barriers are nearer the latter.", "method": "Plane-wave PAW DFT in our DFT code, with waves that fade out about a cutoff of 510 eV and end at 561, the one k-point (¼, ¼, ¼) and 0.01 eV of Gaussian smearing. A model of springs sketched routes for this step, with its possible partners and the sides from which they meet. PET-MAD and another learned potential followed those, and proposed 5 routes. The meta-GGA r²SCAN took a single point at each one's top, and relaxed the ends of each, with all atoms free in a fixed lattice. It ran a climbing-image nudged elastic band of five inner images on 2 of them, and the one with about the lowest top is given, with a preference for the named bonds and for low ends. The screened hybrid HSE06 then relaxed that route's ends and band again. The values in the double range-separated hybrid HISS are single points on HSE06's structures. The values in r²SCAN+rVV10 and the GGA RPBE are single points on r²SCAN's structures. The periodic images of each stage's fitted dipole are removed by this study's own model of layered dielectrics. Every functional's start, top and end were solved with a search for lower electronic states. This is one step at one site of one model, and another mechanism can be lower. The energies have no vibrations, tunnelling or temperature.", "known_errors": "Against 10 measured activation energies of H₂'s reaction with dangling bonds and of the H's loss, with zero-point terms, HSE06 was 0.35 eV off on average (16% of their size). That missed our marks, but beat predicting no change between like cases. The others' mean misses were: HISS 0.36 eV (17%), r²SCAN 0.39 eV (18%). At the Si and Ge of a channel, its barriers counted from H₂ in the gas were on average 0.33 eV too low (21%), and its energies to free an H atom 0.48 eV too high (18%). Some of the measured barriers count from H₂ dissolved in the oxide, which could move that first error by 0.1 eV (6%) either way. Those are all in Si, SiGe, SiC or SiO₂, and no other material's, passivant's or step's energy was checked. In 162 cases drawn at random, a wider search from another seed found a top over 0.1 eV lower in r²SCAN for 11, by up to 1.05 eV (65% of its barrier). In 124 cases, VASP's r²SCAN barrier on the same structures differed by 0.01 eV on average (0.9%).", "notes": ["The path was begun for the named step, so a more direct one between these ends can be much lower.", "In HSE06 and r²SCAN the step between the relaxed ends differs from its name, as As5–H108 also breaks, As7–H243 also breaks, H243–H244 is parted at both ends and As6–H108 also forms.", "In HSE06 the program warned that an end may lie above its minimum, which would make the barrier from it too low.", "In HSE06 the path passes a well of at least 0.81 eV, so it is more than one step, and only one of its tops was climbed.", "In r²SCAN the path passes a well of at least 0.86 eV, so it is more than one step, and only one of its tops was climbed.", "An H lies between its bonds at only one of HSE06's and r²SCAN's tops. So r²SCAN's zero-point terms may not suit the hybrids' barriers, and neither the hybrids' rates nor an isotope ratio is given."], "conventions": "The reaction energy is the end's less the start's. Each is this route's own local minimum, with the reactants or the products side by side, and their lowest form can lie well under it. Atoms keep their numbers in the clean stack, but for added ones and the site's own H, which follow those, and z runs across the layers. Each near atom is given in one periodic image, so a bond may cross the cell's edge. An IAO charge is an atom's charge in our DFT code's intrinsic atomic orbitals.", "bonds_in_HSE06": {"broken": ["As4–As5", "As5–H108", "As7–H243", "O198–Al224", "Al211–H244"], "formed": ["As4–H243", "As5–H244", "As6–H108"]}, "barrier_eV": {"HSE06": 0.93, "HISS": 1.1, "r²SCAN": 0.88, "r²SCAN+rVV10": 0.87, "RPBE": 0.8}, "reverse_barrier_eV": {"HSE06": 1.23, "HISS": 1.41, "r²SCAN": 1.21, "r²SCAN+rVV10": 1.19, "RPBE": 1.06}, "reaction_energy_eV": {"HSE06": -0.3, "HISS": -0.31, "r²SCAN": -0.32, "r²SCAN+rVV10": -0.32, "RPBE": -0.26}, "eV over the neutral site alone and H₂ in the gas": {"start": {"HSE06": 0.16, "HISS": 0.03, "r²SCAN": 0.15, "r²SCAN+rVV10": 0.08, "RPBE": 0.61}, "top": {"HSE06": 1.09, "HISS": 1.13, "r²SCAN": 1.03, "r²SCAN+rVV10": 0.94, "RPBE": 1.41}, "end": {"HSE06": -0.14, "HISS": -0.28, "r²SCAN": -0.17, "r²SCAN+rVV10": -0.24, "RPBE": 0.35}}, "agreement_of_the_functionals": {"spread_of_the_barrier": "0.30 eV, or 32% of HSE06's barrier", "all_give_the_reaction_energy_one_sign": true}, "paths": {"HSE06": {"distance_along_it_angstrom": [0.0, 2.52, 4.79, 6.74, 9.42, 11.41, 14.11], "uncorrected_energy_eV": [0.0, 0.86, 0.05, 0.52, 0.66, 0.93, -0.3], "lengths_angstrom": {"As4–As5": [2.46, 2.48, 2.48, 3.88, 4.26, 4.08, 3.99], "As4–H243": [4.08, 2.61, 3.06, 3.03, 1.82, 1.5, 1.5], "As5–H108": [1.51, 1.52, 1.51, 1.5, 1.49, 1.48, 2.34], "As5–H244": [2.83, 2.85, 4.58, 4.65, 2.88, 1.78, 1.51], "As6–H108": [3.79, 3.79, 3.58, 3.15, 3.08, 2.65, 1.52], "As7–H243": [1.51, 2.81, 3.05, 2.92, 3.39, 4.23, 4.18], "O198–Al224": [2.11, 2.48, 2.13, 2.46, 2.34, 2.17, 2.51], "Al211–H244": [1.59, 2.01, 2.86, 2.43, 1.81, 1.96, 3.36], "H243–H244": [1.89, 0.76, 1.94, 1.4, 0.98, 2.17, 1.67]}}, "r²SCAN": {"distance_along_it_angstrom": [0.0, 2.37, 4.75, 6.89, 9.59, 11.6, 14.02], "uncorrected_energy_eV": [0.0, 0.88, 0.0, 0.41, 0.6, 0.86, -0.32], "lengths_angstrom": {"As4–As5": [2.48, 2.49, 2.48, 3.9, 4.24, 4.06, 4.03], "As4–H243": [4.08, 2.66, 3.14, 3.07, 1.85, 1.5, 1.5], "As5–H108": [1.51, 1.52, 1.51, 1.5, 1.5, 1.48, 2.26], "As5–H244": [2.86, 2.72, 4.54, 4.79, 2.9, 1.79, 1.52], "As6–H108": [3.8, 3.78, 3.78, 3.17, 3.11, 2.67, 1.53], "As7–H243": [1.51, 2.67, 3.03, 2.98, 3.38, 4.24, 4.21], "O198–Al224": [2.11, 2.47, 2.1, 2.43, 2.33, 2.15, 2.5], "Al211–H244": [1.59, 1.97, 2.88, 2.51, 1.81, 1.91, 3.12], "H243–H244": [1.88, 0.76, 1.91, 1.5, 0.96, 2.22, 1.9]}}}, "hydrogen's_vibrations_in_r²SCAN": {"moving_atoms_with_all_others_held": ["H108", "H243", "H244"], "harmonic_modes_per_cm": {"start": [512, 530, 559, 599, 602, 857, 1811, 2176, 2178], "top": ["518i", 528, 549, 580, 593, 613, 853, 2136, 4052], "end": [454, 519, 607, 615, 677, 692, 1949, 2163, 2207]}, "zero_point_energy_to_add_eV": {"barrier": {"H": 0.005, "D": 0.004}, "reverse_barrier": {"H": 0.001, "D": 0.001}, "reaction_energy": {"H": 0.004, "D": 0.003}}}, "rates": {"about": "Estimates as (kT/h) exp(−barrier/kT), with any zero-point term above, and with no entropy or tunnelling. They are for atoms that already lie as at that end, so the supply of a reactant isn't in them. A barrier under 0.15 eV has none, nor has a path with no top between its ends, or an end that is held or that lies over a dip. The isotope ratio is from the harmonic partition functions of the modes above. An error of 0.1 eV is a factor of 18 at 125 °C, and of 6 at 400 °C.", "forward at 125 °C": {"log10_per_second": {"r²SCAN": 1.7, "r²SCAN+rVV10": 1.8, "RPBE": 2.7}, "spread_in_decades": 1.0}, "forward at 400 °C": {"log10_per_second": {"r²SCAN": 6.5, "r²SCAN+rVV10": 6.6, "RPBE": 7.1}, "spread_in_decades": 0.6}, "reverse at 125 °C": {"log10_per_second": {"r²SCAN": -2.4, "r²SCAN+rVV10": -2.2, "RPBE": -0.5}, "spread_in_decades": 1.9}, "reverse at 400 °C": {"log10_per_second": {"r²SCAN": 4.1, "r²SCAN+rVV10": 4.2, "RPBE": 5.2}, "spread_in_decades": 1.1}}, "electrons_in_HSE06": {"gap of GaAs, eV": 1.25, "start": {"iao_charges": {"H243": 0.02, "H244": -0.22, "As4": -0.12, "As5": 0.2}}, "top": {"iao_charges": {"H243": 0.0, "H244": -0.16, "As4": -0.1, "As5": 0.18}}, "end": {"iao_charges": {"H243": 0.03, "H244": 0.0, "As4": -0.12, "As5": -0.16}}}, "ends_in_HSE06": {"start": [{"atom": "H243", "bonds_angstrom": {"As7": 1.508}}, {"atom": "H244", "bonds_angstrom": {"Al211": 1.593}}, {"atom": "As4", "bonds_angstrom": {"Al224": 2.443, "As5": 2.461, "Ga15": 2.491, "Ga10": 2.546}, "bond_angles_degrees": [99.7, 105.5, 106.0, 106.7, 115.5, 121.6]}, {"atom": "As5", "bonds_angstrom": {"H108": 1.511, "As4": 2.461, "Ga13": 2.51, "Ga14": 2.541}, "bond_angles_degrees": [98.8, 107.0, 107.1, 107.9, 108.8, 124.3]}], "end": [{"atom": "H243", "bonds_angstrom": {"As4": 1.496}}, {"atom": "H244", "bonds_angstrom": {"As5": 1.506}}, {"atom": "As4", "bonds_angstrom": {"H243": 1.496, "Al224": 2.425, "Ga15": 2.462, "Ga10": 2.466}, "bond_angles_degrees": [86.6, 86.9, 101.6, 114.6, 122.0, 123.2]}, {"atom": "As5", "bonds_angstrom": {"H244": 1.506, "Ga14": 2.454, "Ga13": 2.509}, "bond_angles_degrees": [92.3, 92.5, 108.9]}]}, "near_atoms_in_HSE06_angstrom": {"start": {"H244": [0.57, -1.43, 0.07], "As5": [-0.73, 0.88, 1.06], "Al211": [1.39, -0.92, -1.2], "H108": [-0.41, 1.09, -0.4], "H243": [0.87, -3.28, 0.36], "O198": [-0.37, -1.15, -2.2], "O240": [1.44, 0.64, -2.13], "Ga14": [1.35, -0.1, 2.15], "Al179": [-0.4, 0.78, -2.67], "As4": [-2.42, -0.9, 0.82], "O235": [-2.19, 0.45, -2.27], "Al224": [-2.39, -1.17, -1.6], "As8": [3.16, -0.92, 0.62], "O130": [-1.08, 2.58, -2.29], "As7": [-0.21, -4.29, 0.65], "As23": [-0.11, -1.51, 3.55], "Ga15": [-1.53, -2.83, 2.13], "O150": [2.06, -2.04, -2.56], "Ga13": [-1.93, 2.92, 1.9], "Al169": [0.42, -2.3, -3.26], "Al209": [-2.87, 2.06, -2.52], "O227": [-2.45, -2.96, -1.96], "As6": [2.32, 3.65, 0.21], "Al185": [-1.23, -4.19, -1.56], "As18": [-3.17, 1.43, 3.45], "O233": [0.18, -3.95, -2.66], "O116": [-4.28, -1.27, -1.89], "Ga29": [-1.68, -0.04, 4.8], "Ga10": [-4.49, -0.08, 2.05], "Ga16": [1.31, 5.31, 1.72]}, "top, those over 0.1 Å from the start": {"H244": [0.0, 0.0, 0.0], "As5": [0.27, 1.6, 0.72], "Al211": [1.23, -1.04, -1.13], "H108": [0.9, 1.88, -0.59], "H243": [-1.81, -0.02, 1.19], "O198": [-0.4, -1.29, -2.1], "O240": [1.39, 0.51, -2.17], "Ga14": [1.49, 0.04, 2.25], "As4": [-2.75, -1.14, 0.86], "O235": [-2.2, 0.4, -2.16], "Al224": [-2.49, -1.24, -1.55], "As8": [3.03, -1.03, 0.67], "As7": [0.2, -3.66, 0.42], "As23": [-0.14, -1.36, 3.45], "Ga15": [-1.45, -2.86, 2.02], "O150": [2.01, -2.14, -2.53], "Ga13": [-1.79, 3.01, 1.76], "As6": [2.32, 3.89, 0.4], "As18": [-3.1, 1.45, 3.27], "O233": [0.1, -4.05, -2.77], "Ga29": [-1.68, 0.04, 4.75], "Ga10": [-4.64, -0.07, 2.03], "Ga16": [1.25, 5.73, 1.67]}, "end, those over 0.1 Å from the start": {"H244": [-1.16, 0.31, 0.25], "As5": [-0.15, 1.41, 0.5], "Al211": [1.56, -0.93, -1.28], "H108": [1.51, 3.0, 0.05], "H243": [-2.04, -0.35, 1.51], "O198": [-0.13, -1.16, -1.95], "O240": [1.58, 0.66, -2.15], "Ga14": [1.1, 0.04, 2.11], "Al179": [-0.34, 0.8, -2.44], "As4": [-2.98, -1.38, 0.95], "O235": [-2.15, 0.41, -2.09], "Al224": [-2.58, -1.16, -1.43], "As8": [2.93, -1.04, 0.74], "As7": [0.12, -3.78, 0.49], "As23": [-0.28, -1.49, 3.46], "Ga15": [-1.57, -3.06, 2.07], "O150": [2.14, -2.09, -2.61], "Ga13": [-1.82, 2.81, 1.74], "As6": [2.58, 4.06, 0.27], "As18": [-3.22, 1.37, 3.29], "Ga29": [-1.79, -0.05, 4.75], "Ga10": [-4.78, -0.15, 2.1], "Ga16": [1.1, 5.62, 1.69]}}, "other_routes_in_r²SCAN": ["Its top lies 0.07 eV over the given one's, and in it As5–As6 also breaks, As5–H108 also breaks, As4–As5 doesn't change as named and As6–H108 also forms."], "run_times": ["r²SCAN relaxation in our DFT code (242 atoms): 146 s on 16 vCPUs (AMD EPYC).", "r²SCAN single point with a search for lower states in our DFT code, 4 runs (242 to 244 atoms): 100 to 226 s each on 32 vCPUs (AMD EPYC, Intel Xeon).", "sketches of the reaction's routes from a model of springs: 3 s on 2 vCPUs (AMD EPYC).", "searches for saddles and their ends with a learned potential, and not DFT (244 atoms): 82 s on one shared H100.", "r²SCAN single point in our DFT code, 5 runs (244 atoms): 55 to 418 s each on 16 vCPUs (AMD EPYC, Intel Xeon).", "r²SCAN relaxation of a reaction's end in our DFT code, 10 runs (244 atoms): 136 to 398 s each on 16 vCPUs (AMD EPYC, AMD EPYC 9755, Intel Xeon, Intel Xeon 6975P-C).", "search of the reaction's routes with the learned potential PET-MAD (244 atoms): 600 s on 16 vCPUs (Intel Xeon).", "r²SCAN elastic band in our DFT code, 2 runs (244 atoms): 723 to 1,161 s each on 32 vCPUs (AMD EPYC).", "HSE06 relaxation in our DFT code (242 atoms): 32 s on one H200.", "HSE06 single point with a search for lower states in our DFT code (242 atoms): 48 s on one H200.", "HSE06 relaxation of a reaction's end in our DFT code, 2 runs (244 atoms): 240 to 305 s each on 32 vCPUs (AMD EPYC).", "HSE06 elastic band in our DFT code (244 atoms): 190 s on one H100.", "HSE06 single point with a search for lower states in our DFT code, 3 runs (244 atoms): 1,009 to 1,162 s each on 32 vCPUs (AMD EPYC).", "HISS single point with a search for lower states in our DFT code, 3 runs (244 atoms): 849 to 2,963 s each on 32 vCPUs (AMD EPYC, Intel Xeon).", "HISS single point with a search for lower states in our DFT code (242 atoms): 74 s on one H200.", "RPBE single point with a search for lower states in our DFT code, 4 runs (242 to 244 atoms): 109 to 165 s each on 32 vCPUs (AMD EPYC, Intel Xeon).", "r²SCAN+rVV10 single point with a search for lower states in our DFT code, 4 runs (242 to 244 atoms): 101 to 239 s each on 32 vCPUs (AMD EPYC, Intel Xeon).", "r²SCAN displacements of hydrogen in our DFT code, 3 runs (244 atoms): 632 to 1,691 s each on 16 vCPUs (AMD EPYC, AMD EPYC 9755, Intel Xeon)."]}